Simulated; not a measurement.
{"formula": "La3Ta2N5Se2", "space_group": "I4/mmm", "property": "surface energy and band edges", "of": {"face": "(1 0 3)", "terminations": ["Se, with La at 0.38 Å beneath it as cut", "N, with TaN at 0.10 Å beneath it as cut"]}, "method": {"name": "r²SCAN on a slab", "program": "dft"}, "notes": ["The cut breaks 14.4 La–N (2.68 to 2.96 Å), 9.0 La–Se (3.08 to 3.31 Å), 3.6 Ta–N (2.07 Å) and 1.8 Ta–Se (2.89 Å) bonds per nm², for the two new faces together.", "The slab's two sides differ, so its energy and stress are their means, and any pair of numbers is in the order of the terminations.", "The slab is bare and stoichiometric. A learned potential (PET-OMat) chose its cut.", "The values leave out spin–orbit coupling.", "The remaining notes are on the crystal's structure and ground state.", "With spin–orbit coupling a gap in r²SCAN is usually too narrow, so it needn't be nearer the real one than the gap without."], "caution": "Some of these results are doubtful; see the notes after them.", "values": {"mean_surface_energy_J_per_m2": null, "ionisation_energy_eV": null, "electron_affinity_eV": null}, "structure": {"cell": {"a": 4.118, "c": 23.997}, "sites": [["La", "2a", 0, 0, 0], ["La", "4e", 0, 0, 0.1604], ["Ta", "4e", 0, 0, 0.4189], ["N", "2b", 0, 0, 0.5], ["N", "8g", 0, 0.5, 0.0886], ["Se", "4e", 0, 0, 0.2983]], "relaxed_in": "r²SCAN", "starting_structure": "a calculated one from the Alexandria database", "slab": {"atoms": 60, "thickness_A": 18.3, "surface_cell": {"a": 4.12, "b": 13.65, "gamma": 98.7}}}, "ground_state": {"method": "r²SCAN", "program": "dft", "energy_above_hull_meV_per_atom": 0, "magnetic_order": "none"}, "notes_on_the_results": {"notes": ["As cut, the slab has an electric field inside, from a polar cut or from charge that passes between its sides, and it wasn't relaxed. Another termination of this face needn't have one. Such a field tilts a slab's levels, and makes its energy depend on its thickness. So its figures are unreliable, and none is given as a value.", "The remaining notes are on the crystal's structure and ground state.", "In r²SCAN, a gap as narrow as this crystal's is often half the real one, or less."], "on_the_method": {"known_error": "None applies, since it gives no value."}}, "run_times": {"this_property": ["The learned potential PET-OMat, first guess at the structure, which DFT may not use (12 atoms): 8 s on 4 vCPUs (AMD EPYC).", "The learned potential PET-OMat, screening and relaxations of candidate slabs, 4 runs (at most 128 atoms): from 66 s (1 face) to 4.3 min (12 faces) on 16 vCPUs, summing to 9.5 min.", "r²SCAN relaxation in a fixed cell, 6 runs (cell with vacuum): from 53 s (48 atoms, 8 k-points, 6 steps) to 2.6 min (120 atoms, 6 k-points, 8 steps) on 16 vCPUs (AMD EPYC), summing to 9.3 min.", "r²SCAN single point, 17 runs: from 19 s (48 atoms, 6 k-points, cell with vacuum) to 4.3 min (60 atoms, 56 k-points, cell with vacuum) on 16 vCPUs (AMD EPYC), summing to 23 min.", "r²SCAN single point, 3 runs (12 atoms): from 30 s (180 k-points) to 42 s (210 k-points) on 4 vCPUs (AMD EPYC), summing to 1.9 min.", "r²SCAN single point with band energies, 3 runs (cell with vacuum): from 2.0 min (72 atoms, 15 k-points, bands at 22 k-points) to 4.3 min (120 atoms, 12 k-points, bands at 17 k-points) on 16 vCPUs (AMD EPYC), summing to 10 min.", "r²SCAN single point with band energies (12 atoms, 147 k-points, bands at 1 k-point): 13 s on 4 vCPUs (AMD EPYC).", "HSE06 single point with band energies (12 atoms, 147 k-points, bands at 3 k-points): 28 s on 16 vCPUs (AMD EPYC).", "HSE06 single point (12 atoms, 147 k-points): 73 s on 16 vCPUs (AMD EPYC).", "HSE06 single point, 3 runs (cell with vacuum): from 1.9 min (48 atoms, 6 k-points) to 4.4 min (72 atoms, 4 k-points) on 16 vCPUs (AMD EPYC), summing to 11 min.", "Together these used 17 vCPU-hours.", "These runs were for 5 cuts of its faces together."]}}